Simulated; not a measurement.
{"formula": "KCeCuCl6", "space_group": "C2/c", "property": "magnetic ground state among collinear orders", "method": {"name": "r²SCAN+rVV10", "program": "dft", "known_error": "On compounds of Ce, Yb and the actinides in our tests, it told rightly whether a magnet has a net moment or is an antiferromagnet in 29 of 41, and gave moments to 30 of 43 that have no magnetic order. Its competing phases and elements may have used any of our builds. Put on one zero, their energies agreed within 0.13 meV per atom in nine of ten, but about one magnetic run in fifty ended in another state."}, "notes": ["The moments are spins alone, and a site's is that within a sphere whose radius is about 0.4 of its atom's shortest bond.", "A label such as Cl1 counts that element's sites, in the structure's order.", "The polarisation is averaged over about 0.1 eV.", "r²SCAN leaves the 4f electron of trivalent Ce at the Fermi level, which can make an insulator a metal. A partly filled 4f shell has several states in r²SCAN, and a calculation can end in one that is up to 0.1 eV per atom above the lowest. r²SCAN binds monovalent Cu in halides too weakly against divalent Cu and the metal, by 0.3 to 0.5 eV for each Cu atom in our tests against measurement. So it makes the real CuCl, CuBr and CuI unstable, and halides with less Cu too stable.", "Without a U, r²SCAN+rVV10 can turn an insulating oxide or halide with moments into a metal.", "r²SCAN+rVV10 can give a metal moments that are too large, or that the real one lacks, and can choose the wrong order.", "The moment on Ce is the spin alone, without the orbital moment, which opposes the spin and is usually larger."], "caution": "Some of these results are doubtful; see the notes after them.", "structure": {"cell": {"a": 6.933, "b": 11.196, "c": 13.445, "beta": 93.9}, "sites": [["K", "4a", 0, 0, 0], ["Ce", "4e", 0, 0.3367, 0.25], ["Cu", "4e", 0, 0.6778, 0.25], ["Cl", "8f", 0.1268, 0.4705, 0.8616], ["Cl", "8f", 0.1668, 0.1755, 0.8491], ["Cl", "8f", 0.1916, 0.1868, 0.3723]], "relaxed_in": "r²SCAN+rVV10", "starting_structure": "a calculated one from the Alexandria database"}, "values": {"magnetic_order": "ferrimagnetic", "kind_of_order_is_decided_in_this_method": false, "net_moment_μB_per_formula_unit": 0.0, "site_moments_μB": {"Ce": 0.7, "Cu": -0.46, "Cl1": -0.06, "Cl2": -0.05}, "spin_polarisation_at_fermi_level_percent": 100, "whole_band_gap_of_the_insulating_spin_eV": 2.62, "list_of_orders": [{"order": "spins opposed in 2/3 of the Cu–Cu pairs at 6.61 Å, 2/3 of the Ce–Cu pairs at 3.81 Å and half at 6.81 Å (0.5 μB on Ce and 0.4 μB on Cu)", "energy_meV_per_magnetic_atom": -6.6}, {"order": "spins opposed in 2/3 of the Cu–Cu pairs at 6.61 Å, 1/3 of the Ce–Cu pairs at 3.81 Å and all at 6.81 Å (0.5 μB on Ce and 0.4 μB on Cu)", "energy_meV_per_magnetic_atom": -4.4}, {"order": "spins opposed in 2/3 of the Cu–Cu pairs at 6.61 Å, 1/3 of the Ce–Cu pairs at 3.81 Å and half at 6.81 Å (0.5 μB on Ce and 0.4 μB on Cu)", "energy_meV_per_magnetic_atom": -4.4}, {"order": "the ground state's order (spins opposed in none of the Cu–Cu pairs at 6.61 Å, all of the Ce–Cu pairs at 3.81 Å and all at 6.81 Å)", "energy_meV_per_magnetic_atom": 0}]}, "ground_state": {"method": "r²SCAN+rVV10", "program": "dft", "energy_above_hull_meV_per_atom": 78}, "notes_on_the_results": {"notes": ["Another order lies about as low in the rougher runs, and the net moment is small, so the kind of order isn't decided.", "By their coarse meshes of k-points, the list's energies can be several meV off.", "The crystal's relaxation began in space group P-31c with 18 atoms in the primitive cell, and didn't keep that symmetry.", "Spins are opposed in all of the Ce–Cu pairs at 3.82 Å and in all at 3.90 Å.", "This is the lowest state found from 13 collinear starts. The list's distances and energies, per Ce or Cu atom, are from rougher runs with fewer k-points, on the structure to which parallel spins first relaxed. With the two compared states relaxed and with the full k-points, the lowest of them no longer lies lower. Some spins of a parallel start turned over by themselves, so there is no relaxed parallel state to compare with. The list leaves out further states, from −4.4 up.", "The state that parallel spins led to gains 62 meV per Ce or Cu atom by a distortion that changes the crystal's symmetry, to which an opposed order led. Much of that gain may come from another filling of the f orbitals, and not from the atoms' moves.", "The ground state's Fermi level lies less than 0.1 eV above a gap of about 0.8 eV, with 2 electrons between them for every 18 atoms, and less than 0.1 eV below a gap of about 0.9 eV, with 2 holes between them for every 18 atoms. It is a half-metal, with its gap in the spin of the negative moments."]}}